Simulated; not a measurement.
{"formula": "ScVTe2O8", "space_group": "P2_1/c", "property": "point defect", "of": {"defect": "O vacancy", "site": ["O", "4e", 0.2426, 0.5656, 0.8614]}, "method": {"name": "HSE06 supercell at one k-point, with the atoms held where r²SCAN+rVV10 left them after a search in PBEsol, and corrected for its size", "program": "VASP 6.6.1, with our DFT code for the band gap and the permittivities, and pydefect 0.10.1 for the correction", "known_error": "Seven anion vacancies' levels were 0.5 eV from measured ones on average."}, "notes": ["The remaining notes are on the crystal's structure and ground state.", "In our tests on thirteen oxides of pentavalent V, the gap in r²SCAN was from 13% narrower than the measured one to 30% wider, and more often wider."], "caution": "Some of these results are doubtful; see the notes after them.", "structure": {"cell": {"a": 7.786, "b": 5.072, "c": 17.851, "beta": 112.03}, "sites": [["Sc", "4e", 0.0205, 0.2278, 0.1745], ["V", "4e", 0.2891, 0.2091, 0.4273], ["Te", "4e", 0.2059, 0.6551, 0.0663], ["Te", "4e", 0.3505, 0.7389, 0.2798], ["O", "4e", 0.0309, 0.0986, 0.5708], ["O", "4e", 0.1043, 0.0877, 0.904], ["O", "4e", 0.1152, 0.5641, 0.2521], ["O", "4e", 0.2426, 0.5656, 0.8614], ["O", "4e", 0.2621, 0.0359, 0.2156], ["O", "4e", 0.3424, 0.0926, 0.5295], ["O", "4e", 0.3633, 0.5705, 0.1763], ["O", "4e", 0.46, 0.1262, 0.919]], "relaxed_in": "r²SCAN+rVV10", "starting_structure": "a calculated one from the Materials Project"}, "values": {"stable_charges": null, "transition_levels": null}, "ground_state": {"method": "r²SCAN+rVV10", "program": "our DFT code", "energy_above_hull_meV_per_atom": 0, "magnetic_order": "none"}, "notes_on_the_results": {"notes": ["Charges from +2 to −2 were calculated, in a supercell of 96 atoms whose images lie 9.3 Å apart. There, at one mean-value k-point, away from Γ, VASP relaxed eleven defect structures with PBEsol, and then, with r²SCAN+rVV10, the best at each charge that the defect held. A relaxation stops, often at its first step in the second functional, once it is predicted to gain under 4 meV more in the first or 8 meV in the second, and that gain is counted. One that runs out of steps may have up to 50 meV left. The size correction (after Kumagai and Oba) uses a static permittivity of 14 to 26 by axis. Of three sites it is on the one that is lowest at a charge of +2, by 0.32 and 0.74 eV in PBEsol. Its other charges were started only there, and on another site its levels may differ. Of the eight sites that O has, only three were calculated.", "VASP then ran HSE06 on five of the defect's structures and on the perfect cell, with the atoms held. Those are the states that were stable in r²SCAN or might become so, and the hybrid hasn't tested any other charge. The valence-band top is the perfect cell's highest level, moved by r²SCAN's step from its k-point to the true top, and the gap of 4.0 eV is HSE06's by our DFT code. These values leave out spin–orbit coupling, which hardly changes the ground state's gap.", "Its levels in HSE06 aren't settled, since not every run finished soundly.", "Counting from the valence-band top, the study from r²SCAN+rVV10's energies, in the same gap, has (+2/+1) at 2.55 eV; (+1/−1) unsettled at 3.52 eV. Not all of that study's levels are settled.", "These further numbers aren't settled. By HSE06's own states, at +2, +1, 0 and −1, (+2/+1) lies 1.81 eV below the conduction-band bottom, and (+1/−1) lies 0.26 eV below the conduction-band bottom."]}, "run_times": {"this_property": ["Our DFT code, r²SCAN single point, 2 runs (48 atoms): 14 s (18 k-points) and 27 s (70 k-points) on 16 vCPUs (AMD EPYC).", "Our DFT code, r²SCAN single point with band energies, 3 runs (48 atoms, 18 k-points): from 30 s (bands at 42 k-points) to 32 s (bands at 33 k-points) on 16 vCPUs (AMD EPYC), summing to 92 s.", "Our DFT code, HSE06 single point with band energies (48 atoms, 8 k-points, bands at 4 k-points): 4.1 min on 16 vCPUs (AMD EPYC).", "Our DFT code, r²SCAN single point with band energies (48 atoms, 32 k-points, bands at 4 k-points): 28 s on 16 vCPUs (Intel Xeon).", "Our DFT code, r²SCAN DFPT Γ-point phonons, permittivity and Born charges with their ground state (48 atoms, 18 k-points, further k-points of its own for the field's response): 5.2 min on 16 vCPUs (Intel Xeon).", "pydefect, finite-size charge corrections, 16 runs: 2 to 5 s each on 4 vCPUs, summing to 44 s.", "Its runs, timed or not, include those on the perfect crystal, and the semilocal search for the defect's structures."]}}